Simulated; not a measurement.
{"formula": "KNi(CO3)2", "space_group": "R-3", "property": "relaxed structure and formation energy", "method": {"name": "r²SCAN+U (U = 2.4 eV on Ni)", "program": "dft", "known_error": "On oxides and halides with a U in our tests, it missed measured formation enthalpies by 0.03 eV per atom and volumes by 1% on average. Its competing phases and elements may have used any of our builds. Put on one zero, their energies agreed within 0.13 meV per atom in nine of ten, but about one magnetic run in fifty ended in another state."}, "notes": ["A learned potential took the relaxation's first steps, and DFT finished it. No distortion of lower symmetry was looked for, except any that an order of spins or orbitals brings, so the crystal may be unstable against one.", "The hull is built from a list of measured and predicted phases of these elements, in the same method. Most of those were relaxed by a learned potential and then loosely by DFT, which in a few left the potential's cell as it was.", "The energies of the metals with a U, and of O₂, F₂ and Cl₂, each have a shift that is fitted to measured formation enthalpies.", "The states at the Fermi level are averaged over about 0.1 eV.", "The formation energy is relative to bcc K, Ni's fitted energy, graphite and O₂'s fitted energy.", "Our list of phases has no other structure of this formula, so none was compared.", "r²SCAN+U can choose the wrong magnetic order, or give one to a crystal that really has none."], "caution": "Some of these results are doubtful; see the notes after them.", "values": {"formation_energy_eV_per_atom": -1.531, "energy_above_hull_meV_per_atom": 54, "band_gap_eV": 0.0, "states_at_fermi_level_per_eV_per_atom": 0.19, "unenhanced_sommerfeld_coefficient_mJ_per_K2_per_mol_of_atoms": 0.44, "density_g_per_cm3": 2.97, "volume_Å3_per_atom": 12.19, "magnetic_order": "ferromagnetic", "kind_of_order_is_decided_in_this_method": false, "net_moment_μB_per_formula_unit": 1.0, "dimensions_of_bonding": 3, "is_polar": false, "nearest_neighbours_Å": {"C–O": 1.28, "Ni–O": 2.03, "K–O": 2.7}, "neighbours": {"K": "6 O at 2.70 Å [6 more O at 3.48 Å]", "Ni": "6 O at 2.03 Å [NiO₆ octahedron]", "C": "3 O at 1.28 Å", "O": "1 C at 1.28 Å, 1 Ni at 2.03 Å (C–O–Ni 127°) and 1 K at 2.70 Å"}, "lowest_mixture_of_other_formulas": [{"formula": "NiCO3", "space_group": "R-3c", "share_of_atoms": 0.5, "formation_energy_eV_per_atom": -1.506, "structure_is_from": "the Materials Project"}, {"formula": "K2C2O5", "space_group": "P2_1", "share_of_atoms": 0.45, "formation_energy_eV_per_atom": -1.85, "structure_is_from": "our own calculations"}, {"formula": "O2", "share_of_atoms": 0.05}], "energy_above_that_mixture_meV_per_atom": 54}, "structure": {"cell": {"a": 4.774, "c": 18.538}, "sites": [["K", "3a", 0, 0, 0], ["Ni", "3b", 0, 0, 0.5], ["C", "6c", 0, 0, 0.2276], ["O", "18f", 0.0363, 0.284, 0.2294]], "relaxed_in": "r²SCAN+U (U = 2.4 eV on Ni)", "before_relaxation": {"source": "a calculated one from the Alexandria database", "space_group": "R-3", "cell": {"a": 4.883, "c": 18.615}, "sites": [["K", "3a", 0, 0, 0], ["Ni", "3b", 0, 0, 0.5], ["C", "6c", 0, 0, 0.2291], ["O", "18f", 0.0424, 0.2827, 0.2309]]}}, "notes_on_the_results": {"notes": ["Through its 6 O, Ni shares corners with 6 C. Through its 3 O, C shares corners with 3 Ni. That count leaves out K.", "The relaxed crystal is itself among the listed phases, one from Alexandria.", "The magnetic order is undecided, since the lowest states are too close to rank with confidence.", "Occupations of the d shells' natural orbitals, out of 1 for each spin, with U = 2.4 eV on Ni: Ni, majority 1.00 × 3, 0.94 × 2 and minority 1.00 × 3, 0.15 × 2.", "The electrons with a U may settle in several states, and this is the lowest that a search found in this cell.", "Its electrons could fill whole bands, but these overlap the next by at least 0.71 eV.", "The crystal comes out as a metal with its U, which suits insulators: a U favours moments, and an order of charges or orbitals that would open a gap can be missed."]}, "run_times": {"relaxation_and_ground_state": ["The learned potential PET-OMat, first guess at the structure, which DFT may not use (10 atoms): 11 s on 4 vCPUs (AMD EPYC).", "r²SCAN+U single point, 9 runs (10 atoms): from 8 s (49 k-points, spin-polarised, light settings) to 24 s (245 k-points, spin-polarised, light settings) on 4 vCPUs (Intel Xeon), summing to 2.1 min.", "r²SCAN+U single point, 7 runs (spin-polarised): from 8 s (10 atoms, 196 k-points, light settings) to 27 s (40 atoms, 64 k-points, light settings) on 16 vCPUs (Intel Xeon), summing to 2.1 min.", "r²SCAN+U search for the lowest filling of the orbitals, 2 runs (10 atoms, 25 k-points, spin-polarised, light settings): 6 to 11 s each on 4 vCPUs (Intel Xeon).", "r²SCAN+U relaxation, 3 runs (10 atoms, spin-polarised): from 14 s (320 k-points, 6 steps) to 72 s (320 k-points, 8 steps) on 16 vCPUs (Intel Xeon), summing to 2.2 min.", "r²SCAN+U single point with band energies, 2 runs (10 atoms, 864 k-points, spin-polarised): 19 s (bands at 44 k-points) and 24 s (bands at 332 k-points) on 16 vCPUs (Intel Xeon).", "Together these used 90 vCPU-minutes."]}}